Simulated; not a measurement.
{"formula": "FrKMnBr4", "space_group": "P2_1/m", "property": "refractive index and optical absorption", "method": {"name": "r²SCAN+U+rVV10 by independent particles, moved to HSE06's gap, without excitons, local fields, phonons or spin–orbit coupling", "program": "dft", "known_error": "We have no test on magnets, and in our tests on 54 other crystals with direct gaps over 1.2 eV, it missed the refractive index measured below the gap by 3% on average."}, "notes": ["In a magnet one shift for all transitions is crude, and those within an ion's own shell, which colour many such crystals, are missing.", "Spin–orbit coupling, which is left out, narrows the band gap by an estimated 0.06 eV, and may move the onsets by as much.", "The onsets share the error of HSE06's gap. We have no test on such salts of divalent manganese, and in our tests on ten ionic halides without moments, to which it gave 4 to 6 eV, HSE06 was 1.1 to 2.6 eV narrower than the measured band gap.", "The remaining notes are on the crystal's structure and ground state.", "Nearly all the compounds of Fr from which the hull is built are copies of like elements' compounds, so a missing competing phase is likelier than usual.", "In our tests on five chlorides and bromides, the gap in r²SCAN with a U was up to 1.5 eV too narrow.", "r²SCAN+U+rVV10 can choose the wrong magnetic order, or give one to a crystal that really has none."], "caution": "The crystal's structure or ground state is in some doubt; see the notes after the results.", "values": {"refractive_index_at_long_wavelengths": 1.74, "electronic_permittivity": 3.04, "refractive_index_at_589_nm": 1.77, "refractive_index_at_589_nm_by_polarisation": {"perpendicular to the bc plane": 1.77, "along b": 1.77, "along c": 1.79}, "birefringence_at_long_wavelengths": 0.02, "birefringence_at_589_nm": 0.022, "abbe_number": 33, "onset_of_direct_absorption_at_1_per_μm_eV": 4.84, "onset_above_band_gap_eV": 0.25, "onset_of_direct_absorption_at_10_per_μm_eV": 5.56, "direct_absorption_at_589_nm_per_μm": 0, "efficiency_of_an_ideal_solar_cell_0.5_μm_thick_by_direct_absorption_percent": 0.0}, "structure": {"cell": {"a": 6.721, "b": 7.623, "c": 10.629, "beta": 113.78}, "sites": [["Fr", "2e", 0.1845, 0.25, 0.4114], ["K", "2e", 0.3091, 0.25, 0.9676], ["Mn", "2e", 0.6741, 0.25, 0.7925], ["Br", "2e", 0.8809, 0.25, 0.6455], ["Br", "2e", 0.8879, 0.25, 0.0469], ["Br", "4f", 0.5669, 0.0127, 0.2556]], "relaxed_in": "r²SCAN+U+rVV10 (U = 1.7 eV on Mn)", "starting_structure": "a guess, made by putting other elements into another crystal's structure, with its cell estimated from like compounds, by learned potentials and a fit to DFT's volumes"}, "ground_state": {"method": "r²SCAN+U+rVV10", "program": "dft", "energy_above_hull_meV_per_atom": 44, "magnetic_order": "antiferromagnetic"}, "notes_on_the_results": {"notes": ["Every transition is moved up by 0.60 eV, which makes the least direct gap 4.59 eV, as in HSE06. That is also its band gap.", "The transition across r²SCAN+U+rVV10's least direct gap, at Γ, is allowed: its Kane energy 2|p|²/m is 1.11 eV, as a mean over polarisations.", "Some polarisation reaches 1 per μm at 4.62 eV, and at 5.13 eV all of them do, a spread of 0.50 eV. The first polarisation lies along b and the last at 11° from c, 90° apart.", "Up to 12 eV, the mean ε₂, smoothed by 0.1 eV, has peaks of 2.3 at 6.1 eV and 4.5 at 8.2 eV.", "The remaining notes are on the crystal's structure and ground state.", "The crystal's relaxation moved far from the starting structure."]}, "run_times": {"this_property": ["HSE06 single point with band energies (14 atoms, 12 k-points, bands at 6 k-points, spin-polarised): 51 s on 32 vCPUs (Intel Xeon).", "r²SCAN+U+rVV10 single point with independent-particle optics, 2 runs (14 atoms, 80 k-points, spin-polarised): 2.9 min (1 k-point for the optics, 50 empty bands) and 24 min (95 empty bands, k·p interpolation between the k-points) on 16 vCPUs (Intel Xeon).", "Together these used 7.5 vCPU-hours."]}}